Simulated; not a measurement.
{"formula": "C16H16ClNO2S", "space_group": "P-1", "property": "relaxed structure and formation energy", "method": {"name": "r²SCAN+rVV10", "program": "dft", "known_error": "On molecular and organic crystals with hydrogen in our tests, none with a Hubbard U, it put 14 formation energies 0.1 eV per atom below their measured enthalpies, and made volumes 5% too small, on average. Its competing phases and elements may have used any of our builds. Put on one zero, their energies agreed within 0.13 meV per atom in nine of ten, but about one magnetic run in fifty ended in another state."}, "notes": ["The hull is built from a list of measured and predicted phases of these elements, in the same method. Most of those were relaxed by a learned potential and then loosely by DFT, which in a few left the potential's cell as it was.", "The formation energy leaves out zero-point energy, which matters with so much hydrogen, and in our tests those of compounds rich in N–H bonds lay 0.06 to 0.19 eV per atom below their measured enthalpies.", "The cohesive energy is relative to free atoms, and not to free molecules.", "An organic compound can lie far above the hull and still keep, since its bonds change only over high barriers.", "The groups are judged by their atoms' distances, and leave out bonds to metals.", "A label such as C1 counts that element's sites, in the structure's order.", "The formation energy is relative to graphite, H₂ molecules, O₂ molecules, N₂ molecules, orthorhombic S₈ and Cl₂ molecules.", "Our list of phases has no other structure of this formula, so none was compared.", "In a crystal of molecules, the gap in r²SCAN+rVV10 was typically 35 to 45% narrower than by G₀W₀ in our tests."], "values": {"formation_energy_eV_per_atom": -0.132, "energy_above_hull_meV_per_atom": 225, "cohesive_energy_eV_per_atom": 4.88, "band_gap_eV": 3.13, "gap_is_direct": false, "least_direct_gap_eV": 3.16, "density_g_per_cm3": 1.48, "volume_Å3_per_atom": 9.73, "magnetic_order": "none", "covalent_groups_of_non_metals_per_formula_unit": {"C16H16ClNO2S": 1}, "dimensions_of_bonding": 0, "is_polar": false, "nearest_neighbours_Å": {"H–N": 1.01, "C–H": 1.08, "C–C": 1.35, "C–N": 1.36, "O–S": 1.45, "C–Cl": 1.74}, "neighbours": {"C1 and C8": "3 H at 1.09 to 1.10 Å and 1 C at 1.50 Å", "C2": "3 C (1 at 1.39, 1 at 1.40 and 1 at 1.50 Å)", "C3, C4, C5, C6, C9, C11, C13 and C14": "1 H at 1.08 Å and 2 C at 1.38 to 1.40 Å (C–C–C 119 to 121°)", "C7": "2 C at 1.38 and 1.41 Å (122° apart) and 1 Cl at 1.74 Å", "C10": "1 N at 1.39 Å and 2 C at 1.40 and 1.41 Å", "C12 and C15": "2 C at 1.35 to 1.50 Å (121 to 124° apart) and 1 S at 1.74 to 1.77 Å", "C16": "1 H at 1.08 Å, 1 C at 1.35 Å and 1 N at 1.36 Å (C–C–N 121°)", "H1, H2, H3, H4, H5, H6, H7, H8, H10, H11, H12, H13, H14, H15 and H16": "1 C at 1.08 to 1.10 Å", "H9": "1 N at 1.01 Å, facing 1 Cl at 2.36 Å (N–H···Cl 114°)", "O1 and O2": "1 S at 1.45 Å", "N": "1 H at 1.01 Å and 2 C at 1.36 and 1.39 Å (C–N–C 128°)", "S": "2 O at 1.45 Å (119° apart) and 2 C at 1.74 and 1.77 Å", "Cl": "1 C at 1.74 Å"}, "lowest_mixture_of_other_formulas": [{"formula": "C", "share_of_atoms": 0.378}, {"formula": "CH4", "space_group": "I-43m", "share_of_atoms": 0.27, "formation_energy_eV_per_atom": -0.258, "structure_is_from": "the Materials Project"}, {"formula": "H2O", "space_group": "R-3", "share_of_atoms": 0.162, "formation_energy_eV_per_atom": -1.067, "structure_is_from": "the Materials Project"}, {"formula": "NH4Cl", "space_group": "P-43m", "share_of_atoms": 0.162, "formation_energy_eV_per_atom": -0.706, "structure_is_from": "the Materials Project"}, {"formula": "S", "share_of_atoms": 0.027}], "energy_above_that_mixture_meV_per_atom": 225}, "structure": {"cell": {"a": 7.258, "b": 10.052, "c": 10.692, "alpha": 88.64, "beta": 78.26, "gamma": 70.77}, "sites": [["C", "2i", 0.0707, 0.2185, 0.1241], ["C", "2i", 0.0662, 0.8662, 0.8431], ["C", "2i", 0.0726, 0.9371, 0.7287], ["C", "2i", 0.1877, 0.878, 0.9246], ["C", "2i", 0.1984, 0.6419, 0.2421], ["C", "2i", 0.203, 0.0121, 0.6941], ["C", "2i", 0.2063, 0.5968, 0.3649], ["C", "2i", 0.2872, 0.3823, 0.7857], ["C", "2i", 0.2835, 0.5444, 0.1389], ["C", "2i", 0.3008, 0.455, 0.3888], ["C", "2i", 0.3169, 0.955, 0.8925], ["C", "2i", 0.3257, 0.0199, 0.7765], ["C", "2i", 0.3762, 0.4036, 0.1607], ["C", "2i", 0.3858, 0.3587, 0.2837], ["C", "2i", 0.3891, 0.2684, 0.6826], ["C", "2i", 0.3936, 0.2889, 0.5567], ["H", "2i", -0.0287, 0.9354, 0.6674], ["H", "2i", 0.0612, 0.266, 0.0318], ["H", "2i", 0.0357, 0.3026, 0.197], ["H", "2i", 0.1261, 0.4248, 0.7904], ["H", "2i", 0.1276, 0.7528, 0.2288], ["H", "2i", 0.181, 0.8285, 1.0158], ["H", "2i", 0.2251, 0.1522, 0.121], ["H", "2i", 0.2105, 0.0629, 0.6036], ["H", "2i", 0.2355, 0.4985, 0.5803], ["H", "2i", 0.3112, 0.3428, 0.8788], ["H", "2i", 0.2785, 0.5785, 0.0424], ["H", "2i", 0.3474, 0.4695, 0.7695], ["H", "2i", 0.41, 0.9624, 0.9571], ["H", "2i", 0.4427, 0.3266, 0.0811], ["H", "2i", 0.4585, 0.2482, 0.2979], ["H", "2i", 0.47, 0.2026, 0.4862], ["O", "2i", 0.3584, 0.9825, 0.3878], ["O", "2i", 0.4049, 0.8892, 0.1653], ["N", "2i", 0.3055, 0.418, 0.5141], ["S", "2i", 0.4892, 0.9006, 0.2748], ["Cl", "2i", 0.1006, 0.7191, 0.4935]], "relaxed_in": "r²SCAN+rVV10", "before_relaxation": {"source": "a measured one from the Crystallography Open Database", "space_group": "P-1", "cell": {"a": 7.555, "b": 10.345, "c": 11.014, "alpha": 87.48, "beta": 80.69, "gamma": 70.17}, "sites": [["C", "2i", 0.058, 0.2124, 0.1312], ["C", "2i", 0.0764, 0.869, 0.8367], ["C", "2i", 0.0837, 0.935, 0.722], ["C", "2i", 0.1917, 0.8825, 0.9179], ["C", "2i", 0.2114, 0.6408, 0.2457], ["C", "2i", 0.212, 0.0051, 0.6887], ["C", "2i", 0.2164, 0.5945, 0.3661], ["C", "2i", 0.2763, 0.3636, 0.7842], ["C", "2i", 0.2894, 0.5477, 0.1487], ["C", "2i", 0.3006, 0.4557, 0.3928], ["C", "2i", 0.3192, 0.9539, 0.8869], ["C", "2i", 0.3289, 0.0145, 0.7706], ["C", "2i", 0.3714, 0.4098, 0.1739], ["C", "2i", 0.3772, 0.3642, 0.294], ["C", "2i", 0.3813, 0.2601, 0.6819], ["C", "2i", 0.3897, 0.2872, 0.5609], ["H", "2i", 0.0022, 0.9315, 0.6682], ["H", "2i", 0.0338, 0.2608, 0.0559], ["H", "2i", 0.0378, 0.2771, 0.1962], ["H", "2i", 0.1474, 0.4089, 0.7707], ["H", "2i", 0.156, 0.7338, 0.2305], ["H", "2i", 0.1837, 0.8429, 0.9951], ["H", "2i", 0.1873, 0.1508, 0.1212], ["H", "2i", 0.2193, 0.0456, 0.6118], ["H", "2i", 0.2446, 0.4796, 0.5709], ["H", "2i", 0.2762, 0.3172, 0.8617], ["H", "2i", 0.2868, 0.5774, 0.0678], ["H", "2i", 0.3385, 0.4303, 0.7854], ["H", "2i", 0.3964, 0.9612, 0.9422], ["H", "2i", 0.4234, 0.3466, 0.1092], ["H", "2i", 0.4332, 0.2711, 0.3086], ["H", "2i", 0.4565, 0.216, 0.5049], ["O", "2i", 0.3716, 0.9832, 0.3832], ["O", "2i", 0.4093, 0.8994, 0.1687], ["N", "2i", 0.3036, 0.4159, 0.5166], ["S", "2i", 0.4941, 0.9077, 0.2756], ["Cl", "2i", 0.1173, 0.7131, 0.4881]]}}, "measured": ["Measured at 298 K: a = 7.555 Å, b = 10.345 Å, c = 11.014 Å, α = 87.48°, β = 80.69° and γ = 70.17° (Huang et al., RSC Advances, 2024; COD 7247935). The relaxed volume is 9.8% smaller. In the measured cell, the relaxed fractional coordinates put every atom but H within 0.24 Å of its measured place, and every H within 0.50 Å. A measured place of H is often rough, above all where it was found with X-rays, which hardly see H and put it too near the atom that it is bonded to."], "notes_on_the_results": {"notes": ["DFT reaches this structure both by itself and after a learned potential has taken the relaxation's first steps. No distortion of lower symmetry was looked for, except any that an order of spins or orbitals brings, so the crystal may be unstable against one.", "Its volume ends 10% smaller than in the measured structure from which it began. The calculation leaves out thermal and zero-point expansion.", "The strongest bonds, judged by their lengths, form separate C₁₆H₁₆O₂NSCl groups, and the shortest contact between those is H–H at 2.07 Å. Between atoms other than H it is C–O at 3.12 Å.", "No moments survive from a start with parallel spins.", "The band gap is indirect, from a point near k = (0.35, −0.11, 0.07) to a point near k = (0.24, 0.49, −0.4). The least direct gap lies at the zone-boundary point k = (0.5, 0.5, 0). Here k is in the reciprocal axes of the conventional cell."]}, "run_times": {"relaxation_and_ground_state": ["The learned potential PET-MAD, first guess at the structure, which DFT may not use (74 atoms): 69 s on 4 vCPUs (AMD EPYC).", "r²SCAN+rVV10 single point, 2 runs (74 atoms, 12 k-points, spin-polarised): 11 to 13 s each on 16 vCPUs (AMD EPYC).", "r²SCAN+rVV10 relaxation, 5 runs (74 atoms): from 18 s (18 k-points, 2 steps) to 70 s (60 k-points, 2 steps) on 16 vCPUs (Intel Xeon), summing to 3.5 min.", "r²SCAN+rVV10 single point with band energies, 2 runs (74 atoms, 18 k-points): 54 s (bands at 76 k-points) and 86 s (bands at 87 k-points) on 16 vCPUs (Intel Xeon).", "Together these used 1.7 vCPU-hours."]}}